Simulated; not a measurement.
{"formula": "Ti4Fe3Ir", "space_group": "P4/mmm", "property": "relaxed structure and formation energy", "method": {"name": "r²SCAN", "program": "dft", "known_error": "On magnetic metals in our tests, it missed measured formation enthalpies by 0.08 eV per atom and volumes by 2% on average."}, "notes": ["A learned potential took the relaxation's first steps, and DFT finished it. No distortion of lower symmetry was looked for, except any that an order of spins or orbitals brings, so the crystal may be unstable against one.", "The values with spin–orbit coupling rest on a further run, with no atom moved and the spins started along c. All the others leave it out.", "The hull is built from a list of measured and predicted phases of these elements, in the same method. Most of those were relaxed by a learned potential and then loosely by DFT, which in a few left the potential's cell as it was.", "In our tests the cohesive energies of 22 transition metals missed by 0.4 eV per atom on average, and a compound carries its elements' errors in proportion.", "The states at the Fermi level are averaged over about 0.1 eV.", "A label such as Ti1 counts that element's sites, in the structure's order.", "The formation energy is relative to ω-Ti (lower in r²SCAN than its usual form), ferromagnetic bcc Fe and fcc Ir.", "Our list of phases has no other structure of this formula, so none was compared.", "r²SCAN puts the magnetic metals Cr, Fe and Co too low in energy beside many of their compounds, so one that has been made can seem unstable, most of all where that element is among its competing phases. In our tests, the formation energies of CoSb, Co₂P, Zr₂Co, HfCo₂, FeGe, FeSi and Cr₃Si lay about 0.1 to 0.2 eV per atom above measured ones, but those of Pt's alloys with Cr or Fe (CrPt₃, FePt, FePt₃ and Fe₃Pt) lay about as far below.", "r²SCAN can give a metal moments that are too large, or that the real one lacks, and can choose the wrong order."], "structure": {"cell": {"a": 3.005, "c": 12.096}, "sites": [["Ti", "2g", 0, 0, 0.1218], ["Ti", "2g", 0, 0, 0.3642], ["Fe", "1c", 0.5, 0.5, 0], ["Fe", "2h", 0.5, 0.5, 0.2488], ["Ir", "1d", 0.5, 0.5, 0.5]], "relaxed_in": "r²SCAN", "before_relaxation": {"source": "a calculated one from the Alexandria database", "space_group": "P4/mmm", "cell": {"a": 2.985, "c": 12.125}, "sites": [["Ti", "2g", 0, 0, 0.1209], ["Ti", "2g", 0, 0, 0.3621], ["Fe", "1c", 0.5, 0.5, 0], ["Fe", "2h", 0.5, 0.5, 0.246], ["Ir", "1d", 0.5, 0.5, 0.5]]}}, "values": {"formation_energy_eV_per_atom": -0.431, "energy_above_hull_meV_per_atom": 18, "cohesive_energy_eV_per_atom": 5.41, "band_gap_eV": 0.0, "states_at_fermi_level_per_eV_per_atom": 0.46, "unenhanced_sommerfeld_coefficient_mJ_per_K2_per_mol_of_atoms": 1.08, "density_g_per_cm3": 8.38, "volume_Å3_per_atom": 13.65, "magnetic_order": "ferrimagnetic", "kind_of_order_is_decided_in_this_method": true, "net_moment_μB_per_formula_unit": 1.0, "formation_energy_with_spin_orbit_eV_per_atom": -0.43, "band_gap_with_spin_orbit_eV": 0.0, "states_at_fermi_level_with_spin_orbit_per_eV_per_atom": 0.46, "dimensions_of_bonding": 3, "is_polar": false, "nearest_neighbours_Å": {"Ti–Fe": 2.54, "Ti–Ir": 2.69}, "neighbours": {"Ti1": "8 Fe (4 at 2.59 and 4 at 2.62 Å) and 6 Ti (1 at 2.93, 1 at 2.95 and 4 at 3.00 Å)", "Ti2": "4 Fe at 2.54 Å, 4 Ir at 2.69 Å and 6 Ti (1 at 2.93, 4 at 3.00 and 1 at 3.29 Å)", "Fe1": "8 Ti at 2.59 Å and 6 Fe (4 at 3.00 and 2 at 3.01 Å)", "Fe2": "8 Ti (4 at 2.54 and 4 at 2.62 Å), 5 Fe (4 at 3.00 and 1 at 3.01 Å) and 1 Ir at 3.04 Å", "Ir": "8 Ti at 2.69 Å, 4 Ir at 3.00 Å and 2 Fe at 3.04 Å"}, "lowest_mixture_of_other_formulas": [{"formula": "Ti2FeIr", "space_group": "Fm-3m", "share_of_atoms": 0.5, "formation_energy_eV_per_atom": -0.669, "structure_is_from": "the Materials Project"}, {"formula": "TiFe", "space_group": "Pm-3m", "share_of_atoms": 0.5, "formation_energy_eV_per_atom": -0.228, "structure_is_from": "the Materials Project"}], "energy_above_that_mixture_meV_per_atom": 18}, "run_times": {"relaxation_and_ground_state": ["The learned potential PET-OMat, first guess at the structure, which DFT may not use (8 atoms): 12 s on 4 vCPUs (AMD EPYC).", "r²SCAN single point, 30 runs: from 18 s (8 atoms, 392 k-points, light settings) to 5.5 min (8 atoms, 784 k-points, spin-polarised) on 4 vCPUs, summing to 60 min.", "r²SCAN single point, 14 runs (16 atoms, spin-polarised): from 15 s (196 k-points, light settings) to 11 min (200 k-points, light settings) on 16 vCPUs, summing to 26 min.", "r²SCAN relaxation, 5 runs (spin-polarised): from 66 s (16 atoms, 162 k-points, 5 steps) to 3.9 min (8 atoms, 768 k-points, 6 steps) on 16 vCPUs (Intel Xeon), summing to 9.3 min.", "r²SCAN single point with band energies (8 atoms, 784 k-points, bands at 207 k-points, spin-polarised): 51 s on 16 vCPUs (Intel Xeon).", "r²SCAN single point with density of states (8 atoms, 200 k-points, 1,600-point k-mesh for the density of states, spin-polarised): 17 s on 16 vCPUs (AMD EPYC).", "r²SCAN+SOC single point with density of states (8 atoms, 200 k-points, 1,600-point k-mesh for the density of states): 4.4 min on 16 vCPUs (Intel Xeon).", "Together these used 15 vCPU-hours."]}}